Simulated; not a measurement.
{"formula": "YScPd14", "space_group": "P4/mmm", "property": "electric field gradients and quadrupole couplings", "method": {"name": "r²SCAN", "program": "our DFT code", "known_error": "In our tests on 74 crystals, 83 quadrupole couplings of various elements lay typically 10% from the measured ones, and within 25% four times in five, though small ones can be far off."}, "notes": ["The gradients are for atoms at rest. Vzz is the tensor's principal value of largest size. A coupling is the size of eQVzz/h, for the isotope's tabulated quadrupole moment Q (Stone, IAEA, INDC(NDS)-0833, 2021). A site's number counts its element's sites in the structure's order."], "caution": "Some of these results are doubtful; see the notes after them.", "structure": {"cell": {"a": 5.621, "c": 7.948}, "sites": [["Y", "1a", 0, 0, 0], ["Sc", "1c", 0.5, 0.5, 0], ["Pd", "1b", 0, 0, 0.5], ["Pd", "1d", 0.5, 0.5, 0.5], ["Pd", "2e", 0, 0.5, 0.5], ["Pd", "2f", 0, 0.5, 0], ["Pd", "8r", 0.253, 0.253, 0.2545]], "relaxed_in": "r²SCAN", "starting_structure": "a calculated one from the Alexandria database"}, "values": {"sites": {"Y": {"Vzz_1e21_V_per_m2": -0.02}, "Sc": {"Vzz_1e21_V_per_m2": -0.48, "asymmetry": 0.0, "Vzz_axis": "along c", "isotope": "45Sc", "quadrupole_coupling_size_MHz": 2.54, "highest_NQR_line_MHz": 0.544}, "Pd1": {"Vzz_1e21_V_per_m2": -3.75, "asymmetry": 0.0, "isotope": "105Pd", "quadrupole_coupling_size_MHz": 59.8, "highest_NQR_line_MHz": 18.0}, "Pd2": {"Vzz_1e21_V_per_m2": -3.5, "asymmetry": 0.0, "isotope": "105Pd", "quadrupole_coupling_size_MHz": 55.9, "highest_NQR_line_MHz": 16.8}, "Pd3": {"Vzz_1e21_V_per_m2": -0.54, "asymmetry": 0.64, "isotope": "105Pd", "quadrupole_coupling_size_MHz": 8.69, "highest_NQR_line_MHz": 2.44}, "Pd4": {"Vzz_1e21_V_per_m2": -8.69, "asymmetry": 0.41, "isotope": "105Pd", "quadrupole_coupling_size_MHz": 139, "highest_NQR_line_MHz": 40.3}, "Pd5": {"Vzz_1e21_V_per_m2": -3.2, "asymmetry": 0.65, "isotope": "105Pd", "quadrupole_coupling_size_MHz": 51.1, "highest_NQR_line_MHz": 14.3}}}, "ground_state": {"method": "r²SCAN", "program": "our DFT code", "energy_above_hull_meV_per_atom": 28, "magnetic_order": "none"}, "notes_on_the_results": {"notes": ["The gradient at Pd1, Pd2, Pd3, Pd4 and Pd5 is what is left of large parts that cancel. In our repeats of gradients over 0.3 × 10²¹ V/m² that passed our other checks, our DFT code's and VASP's sizes differed by over a quarter at 3 of 36 sites of Pd and 12 of 55 of Pt.", "At Y, Pd1, Pd2, Pd3, Pd4 and Pd5, a coarser mesh of k-points may change the gradient by up to a quarter, or by 0.04 × 10²¹ V/m² where it is small.", "At Y the asymmetry comes out as 0.00. Only Vzz is given as a value, and it shows only that the gradient is near zero, since in a metal so small a one may be mostly the k-mesh's noise."]}, "run_times": {"this_property": ["Our DFT code, r²SCAN single point with electric field gradients (16 atoms, 720 k-points): 25 s on 16 vCPUs (Intel Xeon).", "Our DFT code, r²SCAN single point with electric field gradients (16 atoms, 392 k-points): 55 s on 4 vCPUs (Intel Xeon).", "Together these used 10 vCPU-minutes."]}}